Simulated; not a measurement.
{"formula": "Sc5Ga6Al", "space_group": "Immm", "property": "electric field gradients and quadrupole couplings", "method": {"name": "r²SCAN", "program": "dft", "known_error": "In our tests on 74 crystals, none a known magnet or with a U, 83 quadrupole couplings lay typically 10% from the measured ones, but small ones can be far off, and in four salts with nearly degenerate d orbitals Fe's Mössbauer splittings were mostly 1.6 to 3 times too large."}, "notes": ["The gradients are for atoms at rest. Vzz is the tensor's principal value of largest size. A coupling is the size of eQVzz/h, for the isotope's tabulated quadrupole moment Q (Stone, IAEA, INDC(NDS)-0833, 2021). A site's number counts its element's sites in the structure's order.", "The gradients are those of the magnetic state, whose order, uneven filling of the orbitals or slight distortion can give a site a gradient or an asymmetry that the structure's symmetry forbids. Where it makes a site's atoms differ, the largest is given. An NQR line leaves out the hyperfine field of that order, which would split it."], "caution": "The crystal's structure or ground state is in some doubt; see the notes after the results.", "structure": {"cell": {"a": 4.221, "b": 8.076, "c": 12.809}, "sites": [["Sc", "2a", 0, 0, 0], ["Sc", "4i", 0, 0, 0.3507], ["Sc", "4j", 0.5, 0, 0.169], ["Ga", "4h", 0, 0.2561, 0.5], ["Ga", "8l", 0, 0.2464, 0.171], ["Al", "2d", 0.5, 0, 0.5]], "relaxed_in": "r²SCAN", "starting_structure": "a calculated one from the Alexandria database"}, "values": {"sites": {"Sc1": {"Vzz_1e21_V_per_m2": 0.78, "asymmetry": 0.31, "isotope": "45Sc", "quadrupole_coupling_size_MHz": 4.17, "highest_NQR_line_MHz": 0.885}, "Sc2": {"Vzz_1e21_V_per_m2": -0.49, "asymmetry": 0.39, "isotope": "45Sc", "quadrupole_coupling_size_MHz": 2.61, "highest_NQR_line_MHz": 0.55}, "Sc3": {"Vzz_1e21_V_per_m2": -0.26, "asymmetry": 0.19, "isotope": "45Sc", "quadrupole_coupling_size_MHz": 1.4, "highest_NQR_line_MHz": 0.298}, "Ga1": {"Vzz_1e21_V_per_m2": -7.3, "asymmetry": 0.79, "isotope": "69Ga", "quadrupole_coupling_size_MHz": 30.2, "highest_NQR_line_MHz": 16.6}, "Ga2": {"Vzz_1e21_V_per_m2": -7.75, "asymmetry": 0.33, "isotope": "69Ga", "quadrupole_coupling_size_MHz": 32.0, "highest_NQR_line_MHz": 16.3}, "Al": {"Vzz_1e21_V_per_m2": -2.7, "asymmetry": 0.74, "Vzz_axis": "along a", "isotope": "27Al", "quadrupole_coupling_size_MHz": 9.58, "highest_NQR_line_MHz": 2.65}}}, "ground_state": {"method": "r²SCAN", "program": "dft", "energy_above_hull_meV_per_atom": 105, "magnetic_order": "antiferromagnetic", "kind_of_order_is_decided_in_this_method": false}, "notes_on_the_results": {"notes": ["By Löwdin's projections, Al's p orbital along the axis of Vzz holds 0.75 electrons, and the two across it 0.61 each on average. These counts move charge from anions to cations, so they compare only between sites with like neighbours, and to about 0.03 electron. In our tests an imbalance of under 0.2 electron followed the gradient poorly.", "At Sc1, Sc2, Sc3, Ga1 and Ga2, a coarser mesh of k-points may change the gradient by up to a quarter, or by 0.04 × 10²¹ V/m² where it is small.", "The remaining notes are on the crystal's structure and ground state.", "The magnetic order is undecided, since the lowest states are too close to rank with confidence. DFT often gives a metal weak moments that the real one lacks, so this one's may not be real."]}, "run_times": {"this_property": ["r²SCAN single point with electric field gradients, 2 runs (24 atoms, spin-polarised): 66 s (210 k-points) and 1.8 min (480 k-points) on 16 vCPUs (AMD EPYC).", "r²SCAN single point (24 atoms, 192 k-points, spin-polarised): 98 s on 16 vCPUs (AMD EPYC).", "Together these used 72 vCPU-minutes."]}}